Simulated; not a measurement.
{"property": "migration barrier of a dopant or an impurity", "host": "GaSb", "host_structure": "zinc-blende", "guest": "N", "defect": "interstitial N", "charge": -1, "unpaired_electrons": 0, "choice_of_charge": "A rough first look in r²SCAN tried the charges +3, +1, 0 and −1, and set aside +3, for which it had no lowest form that held its carriers. This one was taken as the lowest of the rest over part of the gap. It needn't be the stable one at a given Fermi level.", "definition": "The highest point of the lowest path that was found on which the guest can travel without end in at least one direction, counted from the defect's lowest form (a form is a relaxed local minimum), at a fixed charge and spin. As for diffusion in equilibrium, the path needn't pass through that form, though a guest that starts there has to get out of it first. The guest may take a host atom's site while that atom stays beside it (within 3.3 Å for the lowest form, unless the path has a lower one, and about 4.7 Å on the way, or 0.3 Å more in the larger cell). It leaves out the energy to form the defect, and any trapping at others.", "method": "Plane-wave PAW DFT in our DFT code, on the host's r²SCAN lattice, with the supercell fixed and all atoms free. Forms were relaxed from many starts and joined by climbing-image elastic bands, in r²SCAN at 420 eV, in 64 sites with 2×2×2 k-points. The search then went on from its low forms and hops in 128 sites with one mean-value k-point. In all it took 90 relaxations and 97 bands in r²SCAN. r²SCAN's barrier is from single points on the deciding structures, at 520 eV with 2×2×2 k-points. HSE06's adds to each of those the change from r²SCAN to HSE06 in the 64-site cell, where both relaxed the forms and the bands. HSE06 had no search of its own. The barrier has no spin polarisation. Single points at 420 eV, with the searches' k-points, then tested the lowest form and the highest saddle against r²SCAN's triplet and, if that lay under 2.5 eV above, against a start with opposite spins. Warnings about magnetism can come from those. A charged cell has a uniform background, and no correction, which would nearly cancel in a barrier. There is no zero-point, thermal, spin–orbit or added dispersion term.", "known_errors": "Against measured barriers of interstitials, r²SCAN missed 13 in covalent semiconductors, mostly silicon, by 0.11 eV on average (at worst 0.75 too low); 5 of H, Li and He in TiO₂, SnO₂ and In₂O₃ by 0.42 eV on average (at worst 1.15 too low); and 10 loosely measured ones, most in nitrides, by 0.43 eV on average (at worst 1.15 too low). HSE06 did about as well. None was of a halogen or in HfO₂, ZrO₂ or Al₂O₃, and a measured barrier can include trapping or be along a harder direction. The search can miss a lower form or path. A second one, with other random starts and twice the effort, moved 3 of 97 barriers by over 0.1 eV. VASP, on the same structures, came within 0.02 eV of 18 r²SCAN barriers of closed-shell defects in hosts with a gap, on average, and 0.11 at worst.", "doubts": ["Some of these results are doubtful; see the notes after them."], "migration_barrier_eV": {"r2SCAN": 1.14, "HSE06": 1.27}, "r2SCAN_barrier_is_for_travel": "in all three dimensions", "directions": {"about": "These are r²SCAN's as relaxed, and those by extent count from form A. Directions and planes are in the conventional cell, and stand for their equivalents, which together may span more dimensions than one path does. All but the lowest had a lighter search, and so are upper bounds.", "r2SCAN_barriers_by_extent_of_travel_eV": {"in all three dimensions": 0.73}}, "path": {"about": "Structures and energies here are r²SCAN's as relaxed, before the final single points, and energies count from form A. A letter stands for all of a form's copies by symmetry, and a hop may be taken either way. Up to five of the lowest forms are listed, with those on the path. Other atoms than those named may lie well off their sites.", "forms": {"A": {"r2SCAN_energy_eV": 0.0, "is": "N between the sites. Nearest to the guest are 2 Ga at 1.87 to 1.88 Å and 1 Sb at 2.03 Å."}, "B": {"r2SCAN_energy_eV": -0.1, "is": "N between the sites. Nearest to the guest are 2 Ga at 1.86 to 1.88 Å and 1 Sb at 2.04 Å."}, "C": {"r2SCAN_energy_eV": -0.04, "is": "N between the sites. Nearest to the guest are 2 Ga at 1.85 to 1.89 Å and 1 Sb at 2.04 Å."}, "D": {"r2SCAN_energy_eV": 0.2, "is": "N between the sites. Nearest to the guest are 1 Ga at 1.81 Å and 1 Sb at 1.96 Å."}, "E": {"r2SCAN_energy_eV": 0.26, "is": "N between the sites. Nearest to the guest are 1 Ga at 1.81 Å and 1 Sb at 1.95 Å."}}, "hops": [{"hop": 1, "between": ["A", "D"], "largest_moves": "N by 1.1 Å", "r2SCAN_energies_along_it_eV": [-0.02, -0.03, 0.05, 0.31, 0.22, 0.2]}, {"hop": 2, "between": ["D", "D"], "largest_moves": "N by 1.0 Å", "r2SCAN_energies_along_it_eV": [0.2, 0.25, 0.45, 0.73, 0.42, 0.24, 0.2], "is_the_highest": true}, {"hop": 3, "between": ["A", "A"], "largest_moves": "Sb by 1.3 Å", "r2SCAN_energies_along_it_eV": [0.0, 0.08, 0.3, 0.01, -0.02]}], "a_sequence_of_hops_that_repeats": [1, 2, 1, 3], "at_the_highest_saddle": "Nearest to the guest are 1 Ga at 1.82 Å and 2 Sb at 2.16 Å."}, "r2SCAN_as_relaxed_by_sites_in_the_supercell_eV": {"64": 1.18, "128": 0.83, "64, for the larger cell's form and saddle": 1.18}, "structures": {"about": "The cells are the host's r²SCAN ones. The atoms are those within 4.5 Å of the guest, in Å from it, as r²SCAN relaxed them. The saddle needn't lie beside the lowest form.", "space_group": "F-43m (216)", "conventional_cell_ang": [[6.132, 0.0, 0.0], [0.0, 6.132, 0.0], [0.0, 0.0, 6.132]], "supercell_ang": [[0.0, 12.265, 12.265], [12.265, 0.0, 12.265], [12.265, 12.265, 0.0]], "lowest_form": ["N 0.00 0.00 0.00", "Ga -1.22 -1.32 0.52", "Ga 1.26 1.15 0.78", "Sb 0.50 0.35 -1.94", "Sb -3.04 -0.05 1.95", "Sb -0.05 3.03 2.01", "Ga -1.60 1.46 -2.97", "Sb 0.08 -3.16 1.91", "Sb 3.16 -0.18 1.98", "Ga 1.56 -1.77 -2.93", "Sb 2.87 2.76 -1.02", "Ga -1.58 1.49 3.53", "Ga 1.60 -1.69 3.50", "Sb -2.81 -2.93 -1.14", "Sb -3.00 2.92 -1.23"], "highest_saddle": ["N 0.00 0.00 0.00", "Ga 1.82 0.00 0.00", "Sb -0.31 1.51 1.51", "Sb -0.31 -1.51 -1.51", "Ga -1.77 0.04 3.09", "Ga -1.77 -3.09 -0.04", "Ga -1.77 3.09 0.04", "Ga -1.77 -0.04 -3.09", "Sb 3.04 -1.61 1.61", "Sb 3.04 1.61 -1.61", "Sb -3.25 -1.53 1.53", "Sb -3.25 1.53 -1.53", "Ga 1.26 3.03 3.03", "Ga 1.26 -3.03 -3.03", "Ga 1.32 -3.04 3.04", "Ga 1.32 3.04 -3.04"]}, "notes_on_the_results": {"doubts": ["r²SCAN's barrier changed by -0.35 eV from the smaller supercell to the larger, so it may not be converged in the cell's size.", "The final single points moved r²SCAN's barrier by +0.31 eV, so it depends on the k-points, or on which electronic state a run finds."]}, "warnings_in_any_run_including_those_set_aside": {"cutoff_below_recommended": "The cutoff of 420 eV is below the recommended 500 eV.", "lost_moment": "An atom or the cell lost its initial magnetic moment.", "neb_end_point": "The first end point is at least 0.045 eV higher than another geometry on the same side of the energy maximum, so the barrier from this end point is underestimated.", "barrier_in_doubt": "The path is highest at an end point, so it has no barrier, to the accuracy of force_tolerance."}, "run_times": ["a first look at one charge, with several r²SCAN relaxations side by side, in our DFT code (65 atoms): 1,411 s on 16 vCPUs (AMD EPYC).", "a stretch of the search, which is many r²SCAN relaxations and elastic bands, in our DFT code, 12 runs (65 to 129 atoms): 1,077 to 7,179 s each on 16 vCPUs (AMD EPYC).", "r²SCAN single point, in our DFT code, 2 runs (65 atoms): 86 s each on 16 vCPUs (AMD EPYC).", "r²SCAN single point, at the higher cutoff and on the finer mesh, in our DFT code, 4 runs (129 atoms): 220 to 257 s each on 16 vCPUs (AMD EPYC).", "relaxations in r²SCAN and then in HSE06, in our DFT code, 3 runs (65 atoms): 452 to 478 s each on 16 vCPUs (AMD EPYC).", "elastic bands in r²SCAN and then in HSE06, with their ends' relaxations, in our DFT code (65 atoms): 1,036 s on 32 vCPUs (AMD EPYC).", "HSE06 single point, in our DFT code (65 atoms): 345 s on 16 vCPUs (AMD EPYC).", "r²SCAN single points that test a closed shell against spin-polarised states, in our DFT code (129 atoms): 578 s on 16 vCPUs (AMD EPYC).", "r²SCAN and HSE06 single points that test a closed shell against spin-polarised states, in our DFT code, 2 runs (65 atoms): 2,117 to 2,549 s each on 16 vCPUs (AMD EPYC)."]}